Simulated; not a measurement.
{"formula": "VMo5Rh6", "space_group": "Immm", "property": "optical response and colour of a metal", "method": {"name": "r²SCAN", "program": "dft", "known_error": "In our tests on 21 metals, its reflectance near 633 nm missed the measured one by 4 percentage points in the median, but by 19 to 28 in copper, TiN and AuAl₂, and in an earlier test by 38 in VN."}, "notes": ["The spectrum is that of independent particles, without local fields or spin–orbit coupling. The free electrons' damping isn't calculated, but taken as 0.1 eV. The transitions between bands are smeared by 0.1 eV, and their lifetimes, which would smooth peaks and dips, are left out.", "A reflectance is a flat surface's at normal incidence, and the colour is that of its mirror reflection in daylight. They and ε are means over polarisations. The film is free-standing and has that mean ε, and the sunlight is AM1.5G. The sphere is far smaller than the wavelength, and a value for a range is a mean over photon energy.", "The lowest plasmon is taken as the first energy at which ε₁ rises through zero with an ε₂ under 2, or under 5 if that zero is sharp. The strongest peak of energy loss can lie far higher. Over 8 eV ε₁ often grazes zero, so the plasmon can be many eV wide, and another zero could have counted. Its energy hasn't been tested against measurement."], "values": {"unscreened_plasma_energy_of_free_electrons_eV": 6.88, "least_unscreened_plasma_energy_over_polarisations_eV": 6.7, "polarisation_of_plasmon_and_onset": "none, as they are those of the mean ε", "lowest_plasmon_eV": 9.95, "interband_onset_eV": null, "reflectance_percent": {"450 nm": 67, "550 nm": 66, "633 nm": 67, "650 nm": 67}, "permittivity_at_633_nm": {"ε1": -4.9, "ε2": 44}, "interband_ε2": {"0.5 eV": 24, "0.75 eV": 26, "1 eV": 38, "1.25 eV": 48, "1.5 eV": 50, "2 eV": 42, "3 eV": 28, "5 eV": 10}, "plasmonic_quality_−ε1/ε2_at_633_nm": 0.11, "colour_CIELAB": {"L*": 85, "a*": 0, "b*": -1, "C*": 1}, "sunlight_absorbed_by_an_opaque_piece_percent": 31, "daylight_through_a_10_nm_film_percent": 9, "width_of_hyperbolic_range_eV": 0.0, "absorption_of_a_small_sphere_in_water_um2_per_um3": {"400 to 700 nm": 7.1, "700 to 1350 nm": 2.9}, "mean_interband_ε2_from_800_to_2500_nm": 38}, "structure": {"cell": {"a": 3.85, "b": 7.724, "c": 11.553}, "sites": [["V", "2a", 0, 0, 0], ["Mo", "2d", 0.5, 0, 0.5], ["Mo", "4i", 0, 0, 0.3326], ["Mo", "4j", 0.5, 0, 0.166], ["Rh", "4h", 0, 0.2535, 0.5], ["Rh", "8l", 0, 0.2485, 0.1662]], "relaxed_in": "r²SCAN", "starting_structure": "a calculated one from the Alexandria database"}, "ground_state": {"method": "r²SCAN", "program": "dft", "energy_above_hull_meV_per_atom": 20, "magnetic_order": "none"}, "notes_on_the_results": {"notes": ["The free electrons' plasma energy is 6.88 eV (7.2 along a, 6.7 along b and 6.7 along c). The mean ε₁ first rises through zero at 1.03 eV, but with an ε₂ of 44 that is too damped to count as a plasmon. The lowest zero that is sharp, or has little loss, is the plasmon at 9.95 eV.", "Up to 8 eV, the mean ε₂ of the transitions between bands has a local peak of 51 at 1.4 eV. It is already over 1 at 0.3 eV, the lowest energy that is looked at, so no onset is given. A clear window, in which it stays under 1 just above the plasmon, is looked for only where the plasmon lies under 5 eV.", "At 633 nm, depending on the polarisation, it reflects 69% along a, 63% along b and 69% along c, a contrast of 6 points.", "The absorption of a small sphere of it in water has no strong, clear peak between 0.5 and 5 eV, but rises to 36 μm² per μm³ by 5 eV. The sphere's plasmon needs ε₁ near −3.5 and a small ε₂.", "From 2.10 eV to 2.65 eV, ε₁ is negative for one polarisation and positive for another, and that is the widest of several such stretches. But to count as hyperbolic it has to be larger in size than ε₂ in both, and no such range is 0.05 eV wide. Within that stretch it comes nearest at 2.36 eV, where ε is −11 + 43i along a, 2.5 + 31i along b and −12 + 44i along c."]}, "run_times": {"this_property": ["r²SCAN single point with independent-particle optics (12 atoms, 400 k-points, 100-point k-mesh for the optics, 210 bands, k·p interpolation between the k-points): 3.1 min on 4 vCPUs (AMD EPYC)."]}}